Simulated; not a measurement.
{"formula": "Mg2MnSbO6", "space_group": "P1", "property": "orbital make-up of the electronic states", "method": {"name": "r²SCAN+U (U = 1.7 eV on Mn), with Löwdin's projections of the states", "program": "our DFT code", "known_error": "In our tests on eleven compounds of Cr to Ni, VASP's U, which acts on other orbitals than our DFT code's, gave the d states 1 to 9 points more of the valence edge, in one made the lowest empty state another band's, and moved the d states' centre up by up to 0.4 eV and the anion's p down by up to 0.6 in the five where those were compared, while another choice of orbitals often changes a share by 10 to 60% of itself."}, "notes": ["Our DFT code projects the states on free atoms' orbitals, made orthogonal by Löwdin's method, and our own script averages over energy, so counts and shares are approximate.", "A shell's centre is the mean energy of the middle 80% of its filled states, over all its element's atoms, and its marks are the means around their 10% and 90% points. Its count includes its share of the bonds, so a formally empty shell has one too.", "What a shell has below the lowest energy that is counted, as in the 2s bands of N, O and F, is left out, so its count can be short.", "Energies are from the valence-band top, and states are counted down to −12 eV, or −17 for Sb 5s. A shell may have gaps between its marks, so its centre is a mean and needn't be a level. Weight in a distant band can pull a mark far out, and the centre too.", "The U lowers the filled states of the shell that it acts on and raises the empty ones, so these figures depend on its size.", "The shares of the highest filled and the lowest empty state are means over any states that are degenerate with them. Those within 0.3 eV can differ, since a flatter band nearby can outweigh that state.", "The rest of the states lies in shells that aren't named, such as most elements' outer s, or in no orbital, as between the atoms. Most metals' empty p shells aren't projected on, so their neighbours' counts and shares take in part of that weight.", "These states are calculated without spin–orbit coupling, which would split Sb 5p.", "The remaining notes are on the crystal's structure and ground state.", "In our tests on oxides, the gap in r²SCAN with a U missed measured ones by 0.5 eV on average, and was about as often too wide as too narrow.", "r²SCAN+U can choose the wrong magnetic order, or give one to a crystal that really has none."], "caution": "The crystal's structure or ground state is in some doubt; see the notes after the results.", "values": {"filled_shells": {"Mn 3d": {"electrons_per_atom": 4.9, "centre_eV": -3.56, "lower_mark_eV": -5.7, "upper_mark_eV": -0.9}, "Sb 5s": {"electrons_per_atom": 0.7, "centre_eV": -8.66, "lower_mark_eV": -8.8, "upper_mark_eV": -6.6}, "Sb 5p": {"electrons_per_atom": 1.1, "centre_eV": -5.38, "lower_mark_eV": -6.3, "upper_mark_eV": -3.1}, "O 2p": {"electrons_per_atom": 5.2, "centre_eV": -3.09, "lower_mark_eV": -5.9, "upper_mark_eV": -1.4}}, "shares_within_0.3_eV_of_the_valence_band_top_percent": {"O 2p": 58, "Mn 3d": 36, "Sb 5p": 1, "the rest": 5}, "shares_within_0.3_eV_of_the_conduction_band_bottom_percent": {"Mn 3d": 52, "O 2p": 38, "Sb 5s": 2, "Sb 5p": 1, "the rest": 7}, "shares_of_the_highest_filled_state_percent": {"O 2p": 59, "Mn 3d": 36, "the rest": 4}, "shares_of_the_lowest_empty_state_percent": {"Mn 3d": 52, "O 2p": 36, "Sb 5s": 3, "Sb 5p": 2, "the rest": 8}}, "structure": {"cell": {"a": 5.055, "b": 5.168, "c": 5.387, "alpha": 62.7, "beta": 89.8, "gamma": 61.85}, "sites": [["Mg", "1a", 0, 0, 0], ["Mg", "1a", 0.489, 0.0121, 0.4915], ["Mn", "1a", 0.2791, 0.4364, 0.8679], ["Sb", "1a", 0.7853, 0.427, 0.3775], ["O", "1a", 0.0717, 0.2542, 0.1622], ["O", "1a", 0.1757, 0.2538, 0.6681], ["O", "1a", 0.4016, 0.5271, 0.1578], ["O", "1a", 0.5609, 0.5343, 0.6638], ["O", "1a", 0.6958, 0.8909, 0.1874], ["O", "1a", 0.8801, 0.9565, 0.654]], "relaxed_in": "r²SCAN+U (U = 1.7 eV on Mn)", "starting_structure": "a calculated one from the Alexandria database"}, "ground_state": {"method": "r²SCAN+U", "program": "our DFT code", "energy_above_hull_meV_per_atom": 30, "magnetic_order": "antiferromagnetic"}, "notes_on_the_results": {"notes": ["The remaining notes are on the crystal's structure and ground state.", "Learned potentials relaxed some other structures of this formula and put them higher, and DFT didn't calculate them, so one may still be lower.", "The electrons with a U may settle in several states, and this is the lowest that a search found in this cell."]}, "run_times": {"this_property": ["Our DFT code, r²SCAN+U single point with density of states (20 atoms, 108 k-points, 1,008-point k-mesh for the density of states, spin-polarised): 2.8 min on 16 vCPUs (AMD EPYC)."]}}